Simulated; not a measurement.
{"case": "Zn in place of Ge or Si at the interface of Ge on Si(111)", "method": "The results below are calculated by density functional theory, and not measured. Each follows the name of its functional. The learned potential PET-MAD relaxed 172 starting structures. From its lowest and displacements of the best, r²SCAN in our DFT code (PAW, 500 eV, Gaussian smearing of 0.1 eV) relaxed 21 to 0.02 eV/Å on a shifted 3×3 k-mesh, and gave the listed sites' values on 9×9. The cell keeps the clean superlattice's size. HSE06, also in our DFT code, ran on the whole cell at r²SCAN's structures. Its value is its difference from r²SCAN on 3×3, added to r²SCAN's. Taking that on 2×2 instead moves the energies and shifts that are given by up to 0.02 eV. For 1 of HSE06's sites our DFT code warned that a state with a gap or unpaired electrons might lie lower, which wasn't pursued. Band edges are the bulk crystal's in the same functional, placed in the cell by the potential at its atoms. A site has spin only where a moment is given. Nothing has spin–orbit coupling.", "check_against_measurements": "Eight partition energies, of B, P and As between Si or Ge and SiGe and of Be and Zn at junctions on GaAs and InP, were compared with values worked out from measured concentrations, after scaling to the measured alloy where that differed. r²SCAN had the preferred side right in all eight and missed them by 0.05 eV (root mean square), and HSE06 by 0.07 eV, against 0.12 eV for guessing no preference. Arsenic was tested only against Ge, and the values on Si are means over two ordered alloys, of which that with 25% Ge gave P no preference. No measurement tested the segregation energies to the interface itself, the shifts, the offsets, any interstitial, any other dopant or host, or any other sort of junction.", "numerical_checks": "In 13 cases at such junctions, r²SCAN single points in VASP came within 0.02 eV of our DFT code's for one segregation energy each and any shift, and a finer k-mesh moved those by up to 0.02 eV. A longer search found no lower site for that energy. In eight more, with Li, Na, Cu, Br, Tl, Pb, Sc and Cd, r²SCAN in VASP came within 0.03 eV.", "limits": "This is one ordered interface at 0 K, with one dopant atom in each cell. It has no steps, dislocations, vacancies, clusters or second phases, which can dominate a real sample, and nothing tests whether so much of the dopant would dissolve.", "interface": "Calculated figures here are r²SCAN's, unless another method is named. The cell is a coherent (111) superlattice of 28 Å of Si and 30 Å of Ge, in the diamond structure, at r²SCAN's lattice constant of Si (a = 5.444 Å). The Ge is compressed by 4.1% in the plane. The interfaces lie between bilayers. In r²SCAN the clean cell has a gap of only 0.11 eV on a k-mesh through Γ, so a small shift of the bands can move charge between the layers. The atoms and the period were relaxed in r²SCAN from the ideal lattice's sites. No intermixed or stepped interface was tried, and there are no dislocations.", "definitions": "The segregation energy is that of the cell with Zn on the lowest site found at the interface, less that with it on the lowest found in one side's interior, both in place of Ge or Si. It is negative where the dopant prefers the interface, which reaches from about 4.5 Å under the boundary to 3.3 Å over it. The boundary is the height at which Si, below, meets Ge. The energies in sites count from that lowest site at the interface. Every cell is neutral and has one dopant, so in an interior too the dopants form a sheet. Its carriers can pass to the other side, 1 to 2 nm away, so that reference isn't a bulk crystal's at a set Fermi level. The shift is the rise that the dopant gives to the bands of Ge against those of Si, from the electrostatic potential at each side's deep atoms, followed along its slope to the boundary. Only one of the cell's two interfaces is doped. An offset is the edge of Ge less that of Si. Zn was also tried as an interstitial, with DFT only where the potential put that near the lowest. Sites that replace different atoms are compared at the chemical potentials that the crystals Si and Ge set.", "warnings": ["There is no value at a lower density, so how far the results are from a lone dopant's is untested."], "dopant_density_in_1e14_per_cm2": 1.95, "segregation_energy_eV": {"from the interior of Si": {"r2SCAN": -0.83, "HSE06": -0.91}, "from the interior of Ge": {"r2SCAN": 0.1, "HSE06": 0.1}}, "band_offset_shift_eV": {"r2SCAN": null, "HSE06": null}, "lowest_site_at_the_interface": {"relaxed_in": "r2SCAN", "place": "the second atomic layer of Ge", "sort": "in place of Ge", "height_over_the_boundary_A": 2.2, "neighbours": "4 Ge at 2.35 to 2.42 Å", "replaces_atom": 77}, "partition_energy_eV": {"inside Ge less inside Si": {"r2SCAN": -0.93, "HSE06": -1.0}}, "band_offsets_eV": {"r2SCAN": {"clean": {"valence": 0.84, "conduction": 0.27}}, "HSE06": {"clean": {"valence": 0.95, "conduction": 0.35}}}, "sites": [{"relaxed_in": "r2SCAN", "place": "the interior of Si", "sort": "in place of Si", "height_over_the_boundary_A": -14.6, "neighbours": "4 Si at 2.33 to 2.45 Å", "replaces_atom": 33, "counts_as_the_interface": false, "energy_eV": {"r2SCAN": 0.83, "HSE06": 0.91}}, {"relaxed_in": "r2SCAN", "place": "the sixth atomic layer of Si", "sort": "in place of Si", "height_over_the_boundary_A": -8.3, "neighbours": "4 Si at 2.33 to 2.44 Å", "replaces_atom": 49, "counts_as_the_interface": false, "energy_eV": {"r2SCAN": 0.83}}, {"relaxed_in": "r2SCAN", "place": "the third atomic layer of Si", "sort": "in place of Si", "height_over_the_boundary_A": -4.3, "neighbours": "4 Si at 2.34 to 2.43 Å", "replaces_atom": 61, "counts_as_the_interface": true, "energy_eV": {"r2SCAN": 0.74}, "band_offset_shift_eV": {"r2SCAN": null}}, {"relaxed_in": "r2SCAN", "place": "the second atomic layer of Si", "sort": "in place of Si", "height_over_the_boundary_A": -2.0, "neighbours": "4 Si at 2.34 to 2.41 Å", "replaces_atom": 65, "counts_as_the_interface": true, "energy_eV": {"r2SCAN": 0.68}, "band_offset_shift_eV": {"r2SCAN": null}}, {"relaxed_in": "r2SCAN", "place": "the first atomic layer of Si", "sort": "in place of Si", "height_over_the_boundary_A": -1.2, "neighbours": "1 Ge at 2.37 Å and 3 Si at 2.37 to 2.40 Å", "replaces_atom": 69, "counts_as_the_interface": true, "energy_eV": {"r2SCAN": 0.52}, "band_offset_shift_eV": {"r2SCAN": null}}, {"relaxed_in": "r2SCAN", "place": "the first atomic layer of Ge", "sort": "in place of Ge", "height_over_the_boundary_A": 1.1, "neighbours": "1 Si at 2.31 Å and 3 Ge at 2.40 to 2.44 Å", "replaces_atom": 73, "counts_as_the_interface": true, "energy_eV": {"r2SCAN": 0.1, "HSE06": 0.1}, "band_offset_shift_eV": {"r2SCAN": null, "HSE06": null}}, {"relaxed_in": "r2SCAN", "place": "the second atomic layer of Ge", "sort": "in place of Ge", "height_over_the_boundary_A": 2.2, "neighbours": "4 Ge at 2.35 to 2.42 Å", "replaces_atom": 77, "counts_as_the_interface": true, "energy_eV": {"r2SCAN": 0.0, "HSE06": 0.0}, "band_offset_shift_eV": {"r2SCAN": null, "HSE06": null}}, {"relaxed_in": "r2SCAN", "place": "the interior of Ge", "sort": "in place of Ge", "height_over_the_boundary_A": 14.4, "neighbours": "4 Ge at 2.35 to 2.41 Å", "replaces_atom": 105, "counts_as_the_interface": false, "energy_eV": {"r2SCAN": -0.1, "HSE06": -0.1}}], "change_in_an_electrons_potential_energy": {"about": "In r²SCAN, with the dopant on that lowest site: the median over the other atoms in slices of 4 Å, against the deep atoms of Si.", "height_over_the_boundary_A": [-27, -22, -17, -14, -10, -6, -2, 2, 6, 10, 14, 18, 22, 26, 29], "eV": [-0.15, -0.1, -0.05, 0.0, 0.04, 0.14, 0.19, 0.12, 0.12, -0.04, -0.14, -0.19, -0.2, -0.19, -0.17]}, "why_null": ["For r²SCAN's shift, HSE06's shift and a shift in sites: the doped cell has a partly filled band or bent bands, so that the shift depends on where it's read."], "structures": {"about": "Cartesian positions in Å, both relaxed in r²SCAN. The doped one has the lowest site at the interface, and began from PET-MAD's relaxed structure. Atoms count from 1.", "cell": [[7.6995, 0.0, 0.0], [-3.8497, 6.668, 0.0], [0.0, 0.0, 58.1917]], "boundary_z": 27.82, "clean": ["Si 0.001 -0.001 0.702", "Si -1.924 3.333 0.703", "Si 3.851 0.000 0.702", "Si 1.926 3.333 0.702", "Si 0.001 2.222 1.483", "Si -1.924 5.556 1.483", "Si 3.851 2.222 1.483", "Si 1.926 5.556 1.483", "Si 0.001 2.222 3.841", "Si -1.924 5.556 3.841", "Si 3.850 2.222 3.841", "Si 1.925 5.556 3.841", "Si 1.926 1.111 4.627", "Si 0.001 4.445 4.627", "Si 5.775 1.111 4.627", "Si 3.850 4.445 4.627", "Si 1.925 1.111 6.984", "Si 0.000 4.445 6.984", "Si 5.774 1.111 6.983", "Si 3.850 4.445 6.983", "Si 0.000 0.000 7.769", "Si -1.925 3.334 7.769", "Si 3.850 0.000 7.769", "Si 1.925 3.334 7.769", "Si -0.001 0.000 10.125", "Si -1.926 3.334 10.125", "Si 3.849 0.000 10.125", "Si 1.924 3.334 10.125", "Si 0.000 2.223 10.910", "Si -1.925 5.557 10.911", "Si 3.849 2.223 10.911", "Si 1.924 5.557 10.911", "Si -0.001 2.223 13.267", "Si -1.926 5.557 13.267", "Si 3.848 2.223 13.267", "Si 1.924 5.557 13.267", "Si 1.924 1.112 14.052", "Si -0.001 4.446 14.052", "Si 5.774 1.112 14.052", "Si 3.849 4.446 14.052", "Si 1.923 1.112 16.409", "Si -0.002 4.446 16.409", "Si 5.773 1.112 16.409", "Si 3.848 4.446 16.409", "Si -0.001 0.001 17.194", "Si -1.926 3.335 17.194", "Si 3.848 0.001 17.194", "Si 1.923 3.335 17.194", "Si -0.002 0.001 19.551", "Si -1.927 3.335 19.551", "Si 3.848 0.001 19.551", "Si 1.923 3.335 19.551", "Si -0.002 2.224 20.336", "Si -1.927 5.558 20.336", "Si 3.848 2.224 20.336", "Si 1.923 5.558 20.336", "Si -0.003 2.224 22.693", "Si -1.928 5.558 22.693", "Si 3.847 2.224 22.693", "Si 1.922 5.558 22.693", "Si 1.922 1.113 23.478", "Si -0.002 4.447 23.478", "Si 5.772 1.113 23.478", "Si 3.847 4.447 23.478", "Si 1.922 1.113 25.837", "Si -0.003 4.447 25.837", "Si 5.772 1.113 25.837", "Si 3.847 4.447 25.837", "Si -0.003 0.001 26.617", "Si -1.927 3.335 26.617", "Si 3.847 0.002 26.617", "Si 1.922 3.335 26.617", "Ge -0.003 0.001 29.015", "Ge -1.927 3.336 29.015", "Ge 3.847 0.002 29.015", "Ge 1.922 3.335 29.015", "Ge -0.002 2.224 29.899", "Ge -1.927 5.558 29.899", "Ge 3.847 2.224 29.899", "Ge 1.922 5.558 29.899", "Ge -0.003 2.223 32.340", "Ge -1.928 5.557 32.340", "Ge 3.847 2.224 32.340", "Ge 1.922 5.558 32.340", "Ge 1.923 1.112 33.221", "Ge -0.002 4.446 33.221", "Ge 5.772 1.112 33.221", "Ge 3.847 4.446 33.221", "Ge 1.923 1.112 35.664", "Ge -0.002 4.446 35.665", "Ge 5.772 1.112 35.664", "Ge 3.847 4.446 35.664", "Ge -0.002 0.001 36.546", "Ge -1.927 3.335 36.546", "Ge 3.848 0.001 36.546", "Ge 1.923 3.334 36.546", "Ge -0.002 0.001 38.989", "Ge -1.926 3.334 38.990", "Ge 3.848 0.000 38.990", "Ge 1.924 3.334 38.990", "Ge -0.001 2.223 39.871", "Ge -1.926 5.557 39.871", "Ge 3.849 2.223 39.871", "Ge 1.924 5.557 39.871", "Ge -0.001 2.222 42.315", "Ge -1.926 5.557 42.315", "Ge 3.849 2.223 42.315", "Ge 1.924 5.556 42.315", "Ge 1.925 1.111 43.196", "Ge -0.001 4.445 43.196", "Ge 5.774 1.111 43.196", "Ge 3.849 4.445 43.196", "Ge 1.925 1.111 45.640", "Ge 0.000 4.445 45.640", "Ge 5.775 1.111 45.640", "Ge 3.850 4.445 45.640", "Ge 0.000 -0.001 46.521", "Ge -1.925 3.333 46.522", "Ge 3.850 -0.001 46.521", "Ge 1.925 3.334 46.522", "Ge 0.001 -0.001 48.965", "Ge -1.924 3.333 48.965", "Ge 3.850 -0.001 48.965", "Ge 1.925 3.333 48.965", "Ge 0.001 2.222 49.847", "Ge -1.924 5.556 49.847", "Ge 3.851 2.221 49.847", "Ge 1.926 5.556 49.847", "Ge 0.001 2.222 52.290", "Ge -1.924 5.556 52.290", "Ge 3.850 2.222 52.290", "Ge 1.926 5.556 52.290", "Ge 1.926 1.110 53.171", "Ge 0.001 4.444 53.171", "Ge 5.776 1.111 53.171", "Ge 3.851 4.444 53.171", "Ge 1.926 1.111 55.612", "Ge 0.001 4.445 55.612", "Ge 5.775 1.111 55.612", "Ge 3.851 4.445 55.612", "Ge 0.001 -0.001 56.497", "Ge -1.924 3.333 56.497", "Ge 3.851 -0.001 56.497", "Ge 1.926 3.333 56.497"], "doped": ["Si 0.008 -0.007 0.705", "Si -1.917 3.327 0.705", "Si 3.858 -0.007 0.705", "Si 1.933 3.327 0.705", "Si 0.009 2.215 1.482", "Si -1.916 5.549 1.482", "Si 3.858 2.215 1.482", "Si 1.933 5.549 1.482", "Si 0.009 2.215 3.838", "Si -1.916 5.549 3.838", "Si 3.859 2.215 3.838", "Si 1.934 5.549 3.838", "Si 1.934 1.104 4.620", "Si 0.009 4.438 4.620", "Si 5.784 1.104 4.620", "Si 3.859 4.438 4.620", "Si 1.935 1.103 6.974", "Si 0.010 4.437 6.974", "Si 5.785 1.104 6.974", "Si 3.860 4.438 6.974", "Si 0.010 -0.008 7.756", "Si -1.914 3.326 7.757", "Si 3.860 -0.008 7.757", "Si 1.936 3.326 7.756", "Si 0.011 -0.008 10.110", "Si -1.914 3.326 10.110", "Si 3.860 -0.008 10.111", "Si 1.936 3.326 10.110", "Si 0.011 2.214 10.892", "Si -1.914 5.548 10.893", "Si 3.861 2.215 10.893", "Si 1.936 5.548 10.893", "Si 0.011 2.214 13.245", "Si -1.914 5.548 13.247", "Si 3.861 2.215 13.247", "Si 1.936 5.548 13.247", "Si 1.936 1.103 14.029", "Si 0.012 4.436 14.028", "Si 5.787 1.103 14.029", "Si 3.861 4.437 14.031", "Si 1.936 1.103 16.383", "Si 0.011 4.436 16.382", "Si 5.787 1.104 16.382", "Si 3.861 4.437 16.385", "Si 0.012 -0.008 17.167", "Si -1.913 3.325 17.167", "Si 3.862 -0.009 17.161", "Si 1.936 3.325 17.167", "Si 0.012 -0.007 19.522", "Si -1.913 3.325 19.522", "Si 3.862 -0.009 19.513", "Si 1.936 3.325 19.522", "Si 0.012 2.214 20.309", "Si -1.910 5.550 20.299", "Si 3.862 2.211 20.299", "Si 1.935 5.549 20.300", "Si 0.012 2.215 22.666", "Si -1.908 5.551 22.651", "Si 3.862 2.210 22.651", "Si 1.936 5.550 22.654", "Si 1.939 1.102 23.445", "Si 0.013 4.440 23.446", "Si 5.785 1.102 23.446", "Si 3.866 4.436 23.417", "Si 1.935 1.104 25.803", "Si 0.009 4.440 25.805", "Si 5.784 1.105 25.805", "Si 3.861 4.438 25.763", "Si 0.010 -0.023 26.573", "Si -1.927 3.334 26.576", "Si 3.859 -0.006 26.596", "Si 1.949 3.335 26.571", "Ge 0.001 0.065 28.956", "Ge -1.893 3.314 28.963", "Ge 3.852 -0.004 29.003", "Ge 1.873 3.302 28.954", "Zn 0.010 2.220 29.991", "Ge -1.935 5.542 29.881", "Ge 3.857 2.234 29.881", "Ge 1.953 5.540 29.881", "Ge -0.003 2.225 32.338", "Ge -1.912 5.564 32.336", "Ge 3.850 2.208 32.336", "Ge 1.918 5.561 32.336", "Ge 1.907 1.122 33.248", "Ge -0.002 4.433 33.251", "Ge 5.786 1.120 33.250", "Ge 3.850 4.445 33.208", "Ge 1.943 1.100 35.684", "Ge 0.001 4.464 35.687", "Ge 5.759 1.101 35.686", "Ge 3.852 4.444 35.656", "Ge -0.004 0.002 36.557", "Ge -1.930 3.336 36.559", "Ge 3.845 0.002 36.612", "Ge 1.921 3.335 36.557", "Ge 0.002 -0.005 38.999", "Ge -1.926 3.333 39.001", "Ge 3.851 -0.002 39.040", "Ge 1.929 3.333 38.999", "Ge -0.002 2.222 39.886", "Ge -1.933 5.553 39.903", "Ge 3.847 2.230 39.903", "Ge 1.928 5.553 39.902", "Ge 0.002 2.220 42.328", "Ge -1.927 5.552 42.341", "Ge 3.851 2.224 42.341", "Ge 1.931 5.551 42.339", "Ge 1.923 1.111 43.219", "Ge 0.000 4.443 43.218", "Ge 5.775 1.110 43.218", "Ge 3.849 4.444 43.233", "Ge 1.927 1.108 45.659", "Ge 0.003 4.441 45.658", "Ge 5.778 1.108 45.658", "Ge 3.852 4.442 45.669", "Ge 0.001 -0.001 46.545", "Ge -1.922 3.330 46.545", "Ge 3.851 -0.003 46.540", "Ge 1.925 3.330 46.545", "Ge 0.004 -0.004 48.984", "Ge -1.920 3.329 48.984", "Ge 3.854 -0.005 48.981", "Ge 1.928 3.329 48.984", "Ge 0.003 2.218 49.867", "Ge -1.921 5.552 49.863", "Ge 3.853 2.218 49.863", "Ge 1.928 5.553 49.864", "Ge 0.005 2.217 52.306", "Ge -1.919 5.551 52.303", "Ge 3.855 2.217 52.303", "Ge 1.930 5.551 52.303", "Ge 1.931 1.106 53.183", "Ge 0.005 4.440 53.183", "Ge 5.780 1.106 53.183", "Ge 3.855 4.440 53.182", "Ge 1.932 1.105 55.620", "Ge 0.007 4.439 55.620", "Ge 5.781 1.105 55.620", "Ge 3.856 4.439 55.619", "Ge 0.007 -0.007 56.502", "Ge -1.918 3.328 56.502", "Ge 3.857 -0.007 56.503", "Ge 1.932 3.327 56.502"]}, "run_times": ["r²SCAN relaxation in our DFT code, 22 runs (144 to 145 atoms): 101 to 434 s each on 16 vCPUs (AMD EPYC).", "search of the dopant's sites with the learned potential PET-MAD (144 atoms): 374 s on 16 vCPUs (AMD EPYC).", "r²SCAN single point in our DFT code, 20 runs (2 to 144 atoms): 4 to 283 s each on 16 vCPUs (AMD EPYC).", "r²SCAN single point in our DFT code, 9 runs (144 atoms): 246 to 320 s each on 32 vCPUs (AMD EPYC).", "HSE06 single point in our DFT code (144 atoms): 297 s on 60 vCPUs (Intel Xeon).", "HSE06 single point in our DFT code, 4 runs (144 atoms): 201 to 221 s each on 32 vCPUs (AMD EPYC).", "HSE06 single point in our DFT code, 7 runs (2 to 144 atoms): 5 to 228 s each on 16 vCPUs (AMD EPYC).", "r²SCAN band edges of a bulk crystal in our DFT code, 4 runs (2 atoms): 3 to 5 s each on 16 vCPUs (AMD EPYC).", "HSE06 band edges of a bulk crystal in our DFT code, 2 runs (2 atoms): 6 to 8 s each on 16 vCPUs (AMD EPYC)."]}